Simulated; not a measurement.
{"formula": "Cu4AuGa2", "space_group": "Immm", "property": "Bader charges", "method": {"name": "r²SCAN, with Bader's analysis of the density", "program": "our DFT code", "known_error": "In our tests on over 100 crystals, our DFT code's and VASP's mean charges of an element differed by 0.01 e in the median, and by about 0.3 e at most, in perchlorates, where our DFT code's match a calculation with all the electrons."}, "notes": ["A Bader charge is not an oxidation state: in a salt it's usually smaller, and in an alloy it also counts how the atoms share the space.", "Our own script averages the atoms' charges, and gives any maximum of the density on a bond between two like atoms of a non-metal or metalloid to those atoms.", "Electrons between the atoms, as in an electride, count as an atom's unless the density has a maximum there.", "The values leave out spin–orbit coupling."], "structure": {"cell": {"a": 2.838, "b": 4.083, "c": 16.587}, "sites": [["Cu", "4i", 0, 0, 0.2656], ["Cu", "4j", 0.5, 0, 0.1392], ["Au", "2a", 0, 0, 0], ["Ga", "4j", 0.5, 0, 0.394]], "relaxed_in": "r²SCAN", "starting_structure": "a calculated one from the Alexandria database"}, "values": {"mean_charges_e": {"Cu": -0.04, "Au": -0.57, "Ga": 0.36}, "mean_basin_volumes_Å3": {"Cu": 11.9, "Au": 20.6, "Ga": 13.8}}, "ground_state": {"method": "r²SCAN", "program": "our DFT code", "energy_above_hull_meV_per_atom": 40, "magnetic_order": "none"}, "run_times": {"this_property": ["Our DFT code, r²SCAN single point with Bader charges (7 atoms, 960 k-points): 33 s on 4 vCPUs (AMD EPYC)."]}}